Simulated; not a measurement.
{"formula": "Pd8Ge2Se", "space_group": "C2/m", "property": "plasma frequency and Fermi velocity", "method": {"name": "r²SCAN", "program": "The DFT code and BoltzTraP2 26.3.1", "known_error": "In our tests on 28 metals, its plasma frequencies missed the measured ones by 13% in the median and were mostly too high, most of all in the magnets Fe and FeSn, at 1.7 and 2.6 times the measured."}, "notes": ["BoltzTraP2 interpolated the bands from 2684 irreducible k-points. The sums over the Fermi surface are at 300 K, without spin–orbit coupling. The plasma frequency is Drude's, unscreened. All electrons are taken to have one mean free path λ, which isn't calculated. Correlations that make electrons heavier are left out."], "structure": {"cell": {"a": 14.85, "b": 4.032, "c": 5.995, "beta": 108.54}, "sites": [["Pd", "4i", 0.0927, 0, 0.4594], ["Pd", "4i", 0.1702, 0, 0.9604], ["Pd", "4i", 0.2972, 0, 0.6914], ["Pd", "4i", 0.4697, 0, 0.2357], ["Ge", "4i", 0.3167, 0, 0.3059], ["Se", "2a", 0, 0, 0]], "relaxed_in": "r²SCAN", "starting_structure": "a calculated one from the Alexandria database"}, "values": {"plasma_frequency_eV": 4.03, "rms_fermi_velocity_1e5_m_per_s": 5.43, "resistivity_times_mean_free_path_1e-16_ohm_m2": 17.4, "lowest_plasma_frequency_eV": 3.13, "highest_plasma_frequency_eV": 4.43, "resistivity_times_mean_free_path_along_best_axis_1e-16_ohm_m2": 14.1, "resistivity_times_mean_free_path_along_worst_axis_1e-16_ohm_m2": 25.8}, "ground_state": {"method": "r²SCAN", "program": "dft", "energy_above_hull_meV_per_atom": 25, "magnetic_order": "none"}, "notes_on_the_results": {"notes": ["The plasma frequency is 4.43 eV along b, 4.39 along c and 3.13 normal to the bc plane, with a root mean square of 4.03. On their own k-mesh, these sums have 0.33 states per eV and atom at the Fermi level.", "The resistivity times λ is 14.1 × 10⁻¹⁶ Ω m² at 5° from c, 16.0 along b and 25.8 at 5° from the normal to the bc plane, with a harmonic mean of 17.4."]}, "run_times": {"this_property": ["r²SCAN single point with band energies, 9 runs (11 atoms, 288 k-points): from 14 s (bands at 128 k-points) to 31 s (bands at 895 k-points) on 16 vCPUs (AMD EPYC), summing to 3.9 min.", "BoltzTraP2, band interpolation and Boltzmann transport, 4 runs (11 atoms, 4 bands): from 4 s (128 irreducible k-points) to 42 s (2,684 irreducible k-points) on 4 vCPUs (AMD EPYC), summing to 58 s.", "Together these used 65 vCPU-minutes."]}}